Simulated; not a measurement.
{"formula": "SrV3O9", "space_group": "C222_1", "property": "orbital make-up of the electronic states", "method": {"name": "r²SCAN, with Löwdin's projections of the states", "program": "our DFT code", "known_error": "In our tests on 61 crystals, our DFT code and VASP agreed within 0.05 eV on a centre and 1 point on a share nine times in ten, but another choice of orbitals often changes a share by 10 to 60% of itself, and typically moves a centre by 0.1 eV, or by 0.3 for an early metal's d and 0.7 for a metal's p."}, "notes": ["Our DFT code projects the states on free atoms' orbitals, made orthogonal by Löwdin's method, and our own script averages over energy, so counts and shares are approximate.", "A shell's centre is the mean energy of the middle 80% of its filled states, over all its element's atoms, and its marks are the means around their 10% and 90% points. Its count includes its share of the bonds, so a formally empty shell has one too.", "What a shell has below the lowest energy that is counted, as in the 2s bands of N, O and F, is left out, so its count can be short.", "Energies are from the valence-band top, and states are counted down to −12 eV. A shell may have gaps between its marks, so its centre is a mean and needn't be a level. Weight in a distant band can pull a mark far out, and the centre too.", "The shares of the highest filled and the lowest empty state are means over any states that are degenerate with them. Those within 0.3 eV can differ, since a flatter band nearby can outweigh that state.", "The rest of the states lies in shells that aren't named, such as most elements' outer s, or in no orbital, as between the atoms. Most metals' empty p shells aren't projected on, so their neighbours' counts and shares take in part of that weight.", "The empty d shell of Sr is projected on for the shares, and not for the counts.", "The d shell of Sr is wide enough to take in part of the neighbours' states, so its weight in the filled states can be too high.", "The remaining notes are on the crystal's structure and ground state.", "Where the moments lie on non-metals, the gap in r²SCAN can be far narrower than a hybrid functional's.", "r²SCAN can choose the wrong magnetic order, or give one to a crystal that really has none."], "caution": "The crystal's structure or ground state is in some doubt; see the notes after the results.", "structure": {"cell": {"a": 9.508, "b": 11.729, "c": 7.911}, "sites": [["Sr", "4a", 0.1048, 0, 0], ["V", "4a", 0.7609, 0, 0], ["V", "8c", 0.0112, 0.3369, 0.4631], ["O", "4b", 0, 0.3779, 0.25], ["O", "8c", 0.0183, 0.1993, 0.4808], ["O", "8c", 0.1467, 0.384, 0.9466], ["O", "8c", 0.138, 0.0216, 0.6659], ["O", "8c", 0.158, 0.3995, 0.5458]], "relaxed_in": "r²SCAN", "starting_structure": "a calculated one from the Alexandria database"}, "values": {"filled_shells": {"V 3d": {"electrons_per_atom": 2.9, "centre_eV": -2.95, "lower_mark_eV": -4.0, "upper_mark_eV": -1.5}, "O 2p": {"electrons_per_atom": 4.7, "centre_eV": -1.93, "lower_mark_eV": -3.7, "upper_mark_eV": -0.4}}, "shares_within_0.3_eV_of_the_valence_band_top_percent": {"O 2p": 97, "V 3d": 1, "Sr 4d": 1, "the rest": 2}, "shares_within_0.3_eV_of_the_conduction_band_bottom_percent": {"O 2p": 92, "V 3d": 6, "the rest": 2}, "shares_of_the_highest_filled_state_percent": {"O 2p": 97, "V 3d": 1, "the rest": 2}, "shares_of_the_lowest_empty_state_percent": {"O 2p": 89, "V 3d": 8, "the rest": 3}, "other_spins_edge_below_the_valence_band_top_eV": 0.08, "other_spins_edge_above_the_conduction_band_bottom_eV": 2.53, "top_and_bottom_have_opposite_spins": false}, "ground_state": {"method": "r²SCAN", "program": "our DFT code", "energy_above_hull_meV_per_atom": 126, "magnetic_order": "ferromagnetic", "kind_of_order_is_decided_in_this_method": false}, "notes_on_the_results": {"notes": ["The remaining notes are on the crystal's structure and ground state.", "The crystal's relaxation moved far from the starting structure.", "The magnetic order is undecided, since the lowest states are too close to rank with confidence.", "The gap depends on the order: in r²SCAN and on the same k-points, another state, with opposed spins and no net moment, has a gap that is 0.11 eV wider."]}, "run_times": {"this_property": ["Our DFT code, r²SCAN single point with density of states, 2 runs (26 atoms, 4×4×4 k-mesh, 448-point k-mesh for the density of states, spin-polarised): 3.0 to 3.6 min each on 16 vCPUs (AMD EPYC).", "Of these, the runs added for the analysis of the shells (methods run: r²SCAN) used 49 vCPU-minutes.", "Of these, the runs added for the analysis of the band edges (methods run: r²SCAN) used 57 vCPU-minutes.", "A calculation may also rest on runs that weren't added for it."]}}